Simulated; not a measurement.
{"formula": "Na2Ni3(PO4)2(OH)2", "space_group": "C2/m", "property": "phonon spectrum", "method": {"name": "harmonic phonons by finite displacements in r²SCAN+U", "program": "The DFT code for the forces and phonopy 4.13 for the interpolation, with our own scripts for the force constants and sums", "known_error": "In our tests of r²SCAN on magnetic insulators, mostly with a U, the highest optical frequency at Γ, without any longitudinal shift, was typically 1% from the measured one and at worst 35% (17 crystals), and the entropy, which lacks the spins' part, up to 22% too low (4)."}, "notes": ["The force constants are from frozen waves at 8 distinct wavevectors, on a superlattice that is at least 9 Å across.", "Its magnetic state has less symmetry than its space group, as has any distortion that comes with it, which can split modes, and where it makes two kinds of one named point, the softer is listed.", "The LO–TO splitting is from Born charges and ε∞ found by perturbation theory with PBEsol+U, on the crystal as relaxed in PBEsol+U, with a U of 6.2 eV on Ni, so the longitudinal modes and the highest frequency are less sure than the rest.", "The optical frequencies at Γ are without the shift of the longitudinal modes.", "On a superlattice under 10 Å across the displacements may be off by 5% or more, since it has few of the long waves on which they rest.", "The sums over the modes are given whether or not the crystal survives to each temperature, and leave out anharmonicity, thermal expansion and the spins' part.", "An instability between the calculated wavevectors could be missed, as could a weak one to a uniform strain.", "The Debye temperature is that of a Debye spectrum with the same mean frequency, and can lie far from the usual one, which rests on the sound waves.", "The dispersion's lines are in the reciprocal axes of the conventional cell, and run from Γ up to the wave that doubles the primitive cell. A point with * is interpolated, which is least sure for the lowest branches, and can make a real mode imaginary. At ζ = 0 the longitudinal modes have their shift for that direction. On a superlattice under 10 Å across, a low mode with * can be off by half or more, as one was in our test of HfVGe. The moments make some equivalent directions unlike. Each line is only one of those, and its indices don't say which.", "Wavevectors q are in the reciprocal axes of the conventional cell.", "The remaining notes are on the crystal's structure and ground state.", "In our tests on oxides of divalent Mn or Ni, the gap in r²SCAN with a U was mostly too narrow, by up to 1.8 eV.", "r²SCAN+U can choose the wrong magnetic order, or give one to a crystal that really has none."], "values": {"has_imaginary_modes": false, "highest_frequency_cm-1": 3550, "optical_frequencies_at_gamma_cm-1": [51, 70, 126, 140, 143, 147, 150, 161, 169, 171, 181, 191, 196, 199, 215, 215, 235, 240, 251, 257, 292, 298, 321, 355, 398, 422, 433, 448, 455, 466, 479, 498, 506, 531, 558, 571, 572, 583, 587, 590, 885, 892, 913, 929, 954, 954, 956, 965, 969, 981, 1063, 1085, 3487, 3500], "highest_longitudinal_frequency_at_gamma_cm-1": 3549, "frequencies_at_zone_boundary_cm-1": {"q = (1, 0, 0)": [34, 45, 47, 90, 105, 107, 114, 131, 157, 159, 170, 173, 177, 182, 190, 205, 206, 211, 216, 227, 252, 256, 276, 295, 298, 320, 355, 393, 421, 438, 451, 454, 471, 472, 497, 532, 539, 549, 569, 574, 581, 586, 592, 884, 894, 926, 927, 954, 954, 955, 966, 968, 983, 1081, 1155, 3499, 3540], "q = (0, 0, 1/2)": [41, 69, 92, 104, 107, 140, 140, 146, 153, 157, 163, 168, 169, 173, 198, 201, 214, 220, 223, 229, 244, 252, 257, 261, 304, 305, 324, 415, 418, 418, 460, 464, 476, 480, 492, 512, 533, 555, 568, 582, 584, 595, 602, 892, 893, 918, 923, 952, 957, 959, 983, 987, 1035, 1078, 1080, 3492, 3495], "q = (1, 0, 1/2)": [44, 73, 105, 112, 122, 135, 136, 144, 150, 154, 164, 168, 171, 184, 190, 196, 213, 217, 230, 233, 244, 250, 258, 267, 302, 305, 324, 417, 418, 420, 460, 473, 473, 482, 483, 506, 532, 559, 563, 580, 586, 595, 597, 893, 893, 919, 923, 952, 957, 960, 984, 997, 1034, 1078, 1079, 3496, 3498], "q = (1/2, 1/2, 0)": [61, 84, 107, 113, 117, 120, 133, 136, 154, 160, 161, 165, 176, 195, 197, 200, 203, 217, 224, 231, 235, 262, 270, 274, 279, 334, 350, 418, 426, 428, 444, 460, 460, 482, 507, 509, 536, 539, 571, 581, 585, 593, 595, 894, 902, 919, 928, 952, 953, 962, 968, 974, 1027, 1084, 1089, 3493, 3502], "q = (1/2, 1/2, 1/2)": [95, 101, 101, 109, 122, 135, 135, 147, 153, 161, 164, 172, 176, 190, 193, 209, 210, 227, 229, 238, 240, 249, 249, 260, 286, 322, 330, 418, 427, 433, 440, 455, 469, 486, 499, 526, 530, 532, 569, 583, 583, 594, 596, 882, 894, 920, 923, 945, 954, 972, 1011, 1012, 1018, 1063, 1074, 3492, 3495]}, "dispersion_cm-1": {"(ζ, 0, 0)": {"ζ = 0": [0, 0, 0, 51, 70, 126, 140, 143, 147, 150, 167, 169, 181, 184, 191, 196, 202, 215, 215, 235, 251, 254, 267, 298, 317, 321, 355, 398, 422, 433, 448, 455, 466, 479, 498, 512, 531, 566, 571, 572, 583, 587, 590, 885, 892, 923, 929, 954, 954, 956, 965, 969, 981, 1085, 1149, 3500, 3551], "ζ = 1/2*": [28, 29, 42, 73, 79, 115, 123, 137, 153, 158, 169, 174, 179, 185, 190, 200, 202, 213, 215, 227, 252, 256, 273, 298, 307, 321, 355, 396, 421, 436, 450, 454, 467, 477, 498, 519, 538, 555, 572, 573, 582, 586, 592, 884, 893, 924, 928, 954, 954, 955, 965, 969, 982, 1083, 1152, 3500, 3546], "ζ = 1": [34, 45, 47, 90, 105, 107, 114, 131, 157, 159, 170, 173, 177, 182, 190, 205, 206, 211, 216, 227, 252, 256, 276, 295, 298, 320, 355, 393, 421, 438, 451, 454, 471, 472, 497, 532, 539, 549, 569, 574, 581, 586, 592, 884, 894, 926, 927, 954, 954, 955, 966, 968, 983, 1081, 1155, 3499, 3540]}, "(0, ζ, 0)": {"ζ = 0": [0, 0, 0, 70, 93, 126, 140, 143, 147, 153, 161, 169, 171, 181, 191, 199, 204, 215, 215, 235, 240, 257, 291, 292, 298, 321, 355, 398, 422, 441, 448, 455, 466, 479, 506, 512, 531, 558, 571, 583, 587, 588, 590, 885, 903, 913, 929, 954, 954, 956, 969, 981, 1046, 1063, 1085, 3487, 3500], "ζ = 1/2*": [60, 92, 96, 114, 117, 125, 132, 142, 147, 161, 162, 164, 177, 191, 196, 200, 207, 217, 222, 231, 235, 264, 266, 277, 277, 334, 350, 419, 426, 427, 444, 457, 462, 484, 506, 514, 524, 548, 568, 581, 586, 592, 596, 894, 902, 919, 928, 952, 954, 961, 968, 974, 1036, 1067, 1098, 3492, 3503], "ζ = 1": [34, 45, 47, 90, 105, 107, 114, 131, 157, 159, 170, 173, 177, 182, 190, 205, 206, 211, 216, 227, 252, 256, 276, 295, 298, 320, 355, 393, 421, 438, 451, 454, 471, 472, 497, 532, 539, 549, 569, 574, 581, 586, 592, 884, 894, 926, 927, 954, 954, 955, 966, 968, 983, 1081, 1155, 3499, 3540]}, "(0, 0, ζ)": {"ζ = 0": [0, 0, 0, 51, 70, 127, 140, 143, 147, 150, 163, 169, 172, 181, 191, 196, 215, 215, 215, 235, 242, 251, 273, 298, 314, 321, 355, 398, 422, 433, 455, 457, 474, 479, 498, 513, 531, 558, 571, 572, 583, 590, 600, 885, 892, 915, 929, 954, 956, 965, 969, 981, 1024, 1085, 1086, 3489, 3500], "ζ = 1/4*": [43, 49, 60, 79, 114, 132, 138, 144, 145, 150, 160, 161, 168, 176, 187, 202, 210, 224, 230, 235, 242, 245, 260, 295, 303, 312, 341, 403, 419, 430, 460, 461, 467, 484, 493, 513, 533, 555, 569, 576, 585, 596, 600, 888, 893, 916, 925, 954, 957, 961, 974, 986, 1030, 1079, 1085, 3490, 3498], "ζ = 1/2": [41, 69, 92, 104, 107, 140, 140, 146, 153, 157, 163, 168, 169, 173, 198, 201, 214, 220, 223, 229, 244, 252, 257, 261, 304, 305, 324, 415, 418, 418, 460, 464, 476, 480, 492, 512, 533, 555, 568, 582, 584, 595, 602, 892, 893, 918, 923, 952, 957, 959, 983, 987, 1035, 1078, 1080, 3492, 3495]}}, "density_of_states": {"bin_width_cm-1": 200, "percent_of_modes": [27, 21, 27, 0, 16, 6, 0, 0, 0, 0, 0, 0, 0, 0, 0, 0, 0, 4]}, "mean_frequency_cm-1": 560, "mean_frequency_by_element_cm-1": {"Na": 139, "Ni": 229, "H": 1706, "P": 633, "O": 499}, "debye_temperature_of_the_mean_frequency_K": 1074, "widest_gap_cm-1": 2332, "branch_groups": [{"branches": 27, "range_cm-1": [0, 355], "kinetic_energy_percent": {"O": 41, "Ni": 30, "Na": 22}}, {"branches": 16, "range_cm-1": [393, 604], "kinetic_energy_percent": {"O": 83}}, {"branches": 2, "range_cm-1": [882, 903], "kinetic_energy_percent": {"H": 81, "O": 17}}, {"branches": 2, "range_cm-1": [913, 929], "kinetic_energy_percent": {"O": 90}}, {"branches": 6, "range_cm-1": [945, 1051], "kinetic_energy_percent": {"O": 39, "H": 33, "P": 27}}, {"branches": 2, "range_cm-1": [1063, 1155], "kinetic_energy_percent": {"O": 59, "P": 41}}, {"branches": 2, "range_cm-1": [3487, 3550], "kinetic_energy_percent": {"H": 94}}], "zero_point_energy_meV_per_atom": 104.1, "vibrational_free_energy_meV_per_atom": {"50 K": 104, "100 K": 103, "200 K": 94, "298 K": 80, "600 K": 5, "1000 K": -146}, "vibrational_entropy_J_per_K_mol_atoms": {"50 K": 1.1, "100 K": 4.3, "200 K": 11.1, "298 K": 17.0, "600 K": 30.3, "1000 K": 41.6}, "isochoric_heat_capacity_J_per_K_mol_atoms": {"50 K": 2.6, "100 K": 7.0, "200 K": 12.8, "298 K": 16.4, "600 K": 21.2, "1000 K": 23.0}, "isochoric_specific_heat_at_298_K_J_per_g_K": 0.697, "mean_on_site_force_constant_N_per_m": {"Na": 31, "Ni": 230, "H": 261, "P": 966, "O": 343}, "rms_displacement_along_one_axis_at_298_K_Å": {"Na": 0.164, "Ni": 0.075, "H": 0.141, "P": 0.069, "O": 0.095}, "rms_displacement_along_one_axis_at_0_K_Å": {"Na": 0.078, "Ni": 0.04, "H": 0.125, "P": 0.04, "O": 0.058}, "rms_displacement_by_axis_at_298_K_Å": {"Na": {"a": 0.13, "b": 0.219, "c": 0.125}, "Ni": {"a": 0.083, "b": 0.069, "c": 0.071}, "H": {"a": 0.107, "b": 0.162, "c": 0.15}, "P": {"a": 0.067, "b": 0.073, "c": 0.068}, "O": {"a": 0.093, "b": 0.105, "c": 0.087}}}, "structure": {"cell": {"a": 14.238, "b": 5.679, "c": 4.941, "beta": 104.07}, "sites": [["Na", "4i", 0.2325, 0, 0.2863], ["Ni", "2a", 0, 0, 0], ["Ni", "4h", 0, 0.2677, 0.5], ["H", "4i", 0.1426, 0, 0.7534], ["P", "4i", 0.3742, 0, 0.9032], ["O", "4i", 0.0722, 0, 0.7113], ["O", "4i", 0.2639, 0, 0.8059], ["O", "4i", 0.4046, 0, 0.2277], ["O", "8j", 0.0881, 0.2749, 0.2173]], "relaxed_in": "r²SCAN+U (U = 2.4 eV on Ni)", "starting_structure": "a calculated one from the Materials Project"}, "ground_state": {"method": "r²SCAN+U", "program": "dft", "energy_above_hull_meV_per_atom": 0, "magnetic_order": "antiferromagnetic"}, "notes_on_the_results": {"notes": ["The zone's boundary is listed only where a wave doubles the cell. The softest mode there has 72% of its kinetic energy on Na and 25% on O, and moves the atoms mostly along b. Na moves furthest.", "The forces are those of its calculated antiferromagnetic order at 0 K."]}, "run_times": {"this_property": ["r²SCAN+U single point, 277 runs (spin-polarised): from 20 s (38 atoms, 32 k-points) to 79 s (76 atoms, 16 k-points) on 16 vCPUs (AMD EPYC), summing to 3.9 h.", "PBEsol+U single point, 2 runs (38 atoms, spin-polarised): 58 s (24 k-points) and 1.9 min (120 k-points) on 4 vCPUs (Intel Xeon).", "PBEsol+U relaxation (38 atoms, 24 k-points, spin-polarised, 6 steps): 52 s on 4 vCPUs (AMD EPYC).", "PBEsol+U single point with band energies (38 atoms, 120 k-points, bands at 125 k-points, spin-polarised): 5 s on one H100 GPU.", "PBEsol+U single point with band energies (38 atoms, 120 k-points, bands at 74 k-points, spin-polarised): 54 s on 16 vCPUs (AMD EPYC).", "PBEsol+U DFPT permittivity and Born charges with their ground state (38 atoms, 24 k-points, further k-points of its own for the field's response, spin-polarised): 68 s on 16 vCPUs (Intel Xeon 6975P-C).", "phonopy, phonon spectrum and thermal properties from given force constants (19 atoms): 11 s on 4 vCPUs (AMD EPYC).", "phonopy, phonon density of states from given force constants (19 atoms): 5 s on 4 vCPUs (AMD EPYC).", "phonopy, phonon dispersion from given force constants (19 atoms): 2 s on 4 vCPUs (AMD EPYC).", "Together these used 63 vCPU-hours and 5 s of an H100."]}}